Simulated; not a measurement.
{"formula": "NiCoCrO4", "space_group": "P4_1", "property": "magnetic ground state among collinear orders", "method": {"name": "r²SCAN+U (U = 2.4 eV on Ni, 2.3 eV on Co and 1 eV on Cr)", "program": "dft", "known_error": "On oxides and halides with a U in our tests, it told rightly whether a magnet has a net moment or is an antiferromagnet in 158 of 184, missed measured ordered moments by 0.3 μB on average, and gave an order to 10 of 11 that really have none. Its competing phases and elements may have used any of our builds. Put on one zero, their energies agreed within 0.13 meV per atom in nine of ten, but about one magnetic run in fifty ended in another state."}, "notes": ["The moments are spins alone, and a site's is that within a sphere whose radius is about 0.4 of its atom's shortest bond.", "A label such as O2 counts that element's sites, in the structure's order.", "In our tests on oxides, the gap in r²SCAN with a U missed measured ones by 0.5 eV on average, and was about as often too wide as too narrow.", "With a U, an order of the d orbitals can distort a crystal far more than it really does."], "caution": "Some of these results are doubtful; see the notes after them.", "values": {"magnetic_order": "ferrimagnetic", "kind_of_order_is_decided_in_this_method": true, "net_moment_μB_per_formula_unit": 1.0, "magnetisation_T": 0.17, "site_moments_μB": {"Ni": -1.64, "Co": 0.04, "Cr": 2.41, "O2": -0.04, "O1": -0.06, "O3": -0.05}, "list_of_orders": [{"order": "the ground state's order (spins opposed in none of the Cr–Cr pairs at 2.96 Å and all of the Cr–Ni pairs at 3.26 Å)", "energy_meV_per_magnetic_atom": -41}, {"order": "spins opposed in none of the Cr–Cr pairs at 2.96 Å and 3/4 of the Cr–Ni pairs at 3.26 Å", "energy_meV_per_magnetic_atom": -32}, {"order": "spins opposed in half of the Cr–Cr pairs at 2.96 Å and 3/4 of the Cr–Ni pairs at 3.26 Å", "energy_meV_per_magnetic_atom": -32}, {"order": "spins opposed in all of the Cr–Cr pairs at 2.96 Å and none of the Cr–Ni pairs at 3.26 Å", "energy_meV_per_magnetic_atom": -26}, {"order": "parallel spins", "energy_meV_per_magnetic_atom": 0}]}, "structure": {"cell": {"a": 5.745, "c": 8.327}, "sites": [["Ni", "4a", 0.24, 0.2597, 0], ["Co", "4a", 0.0114, 0.7558, 0.1215], ["Cr", "4a", 0.2423, 0.5113, 0.3799], ["O", "4a", 0.0129, 0.2541, 0.3889], ["O", "4a", 0.0196, 0.7726, 0.3504], ["O", "4a", 0.2332, 0.4771, 0.6175], ["O", "4a", 0.2586, 0.5288, 0.1434]], "relaxed_in": "r²SCAN+U (U = 2.4 eV on Ni, 2.3 eV on Co and 1 eV on Cr)", "starting_structure": "a calculated one from the Open Quantum Materials Database"}, "ground_state": {"method": "r²SCAN+U", "program": "dft", "energy_above_hull_meV_per_atom": 49}, "notes_on_the_results": {"notes": ["By their coarse meshes of k-points, the list's energies can be several meV off.", "The crystal's relaxation began in space group P4_122 with 28 atoms in the primitive cell, and didn't keep that symmetry.", "Spins are parallel out to 2.95 Å, and opposed in all of the Cr–Ni pairs at 3.23 Å and in all at 3.40 Å.", "This is the lowest state found from 50 collinear starts. The list's distances and energies, per Ni or Cr atom, are from rougher runs with fewer k-points, on the structure relaxed from parallel spins. With the two compared states relaxed and with the full k-points, this state lies 43 meV per Ni or Cr atom below parallel spins. The list leaves out further states, from −30 up.", "The electrons with a U may settle in several states, and this is the lowest that a search found in this cell. The orbitals with a U have less symmetry than the starting structure, and the atoms were free to follow. A run that starts from free atoms' orbitals, with high parallel spins, ends instead in a metal. That lies 127 meV per atom above the lowest state that a search of the orbitals finds, with both on a starting guess that a learned potential had relaxed and DFT hadn't."]}}